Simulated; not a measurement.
{"formula": "VFeAl", "space_group": "I4mm", "property": "magnetocrystalline anisotropy and orbital moments", "method": {"name": "r²SCAN with spin–orbit coupling, in the projected form, by second variation, summed by tetrahedra", "program": "dft", "known_error": "On 20 ferromagnetic metals in our tests, given their measured structures and orders, it had the measured easy direction for 16 and the anisotropy constant within a factor of two for 10, but another order can reverse its sign. r²SCAN has no unique form for spins that can tilt. On 60 random magnets with small cells, in the DFT code but with smearing, older PAW data and coarser k-meshes, the spin–orbit part in its multicollinear form, which we trust less, differed from the projected form's by a median of 21%, and had the other sign for 6. In the projected form, second variation came within 10% of self-consistent runs for 56 of the 58 of those that had both."}, "notes": ["In the calculated order, spins are opposed in all of the Fe–V pairs at 2.43 Å and in none of the Fe–Fe pairs at 2.94 Å. The real crystal's pattern can be another.", "The anisotropy field is 2K/M, the magnetic hardness is √(K/μ₀M²), and the bound on the energy product is for a coercivity as large as that field.", "The anisotropy is for 0 K, and includes the dipolar energy. We haven't tested the orbital moments against measurements.", "The remaining notes are on the crystal's structure and ground state.", "r²SCAN can give a metal moments that are too large, or that the real one lacks, and can choose the wrong order."], "caution": "The crystal's structure or ground state is in some doubt; see the notes after the results.", "structure": {"cell": {"a": 2.94, "c": 8.907}, "sites": [["V", "2a", 0, 0, 0], ["Fe", "2a", 0, 0, 0.3595], ["Al", "2a", 0, 0, 0.6879]], "relaxed_in": "r²SCAN", "starting_structure": "a calculated one from the Alexandria database"}, "values": {"anisotropy_constant_MJ_per_m3": 0.22, "anisotropy_energy_meV_per_magnetic_atom": 0.027, "easy_axis": "c", "direction_is_clear_of_the_k_point_error": true, "anisotropy_field_T": 2.5, "magnetic_hardness_parameter": 2.36, "bound_on_the_energy_product_kJ_per_m3": 10, "spin_magnetisation_T": 0.22, "orbital_moments_μB": {"spins along c": {"V": -0.012, "Fe": 0.033}, "spins along a": {"V": -0.013, "Fe": 0.033}}}, "ground_state": {"method": "r²SCAN", "program": "dft", "energy_above_hull_meV_per_atom": null, "magnetic_order": "ferrimagnetic", "kind_of_order_is_decided_in_this_method": false}, "notes_on_the_results": {"notes": ["Spin–orbit coupling is added to the collinear state by second variation. In r²SCAN the spin moments within atomic spheres are V −0.78, Fe 1.79 μB. The magnetic atoms are taken to be those of V and Fe.", "The easy axis is c. Spins at right angles to it, along a, cost 0.0268 meV per magnetic atom more, so K = 0.223 MJ/m³, to within about 0.026 from the k-points and how they are summed.", "In meV per magnetic atom, the energy along a less that along c is made of +0.0328 from spin–orbit coupling in second variation with smearing, +0.0016 from removing the smearing and −0.0076 from the dipolar fields between the atoms (without a sample's shape). Half the change in each element's spin–orbit energy is V +0.0046, Fe +0.0277, Al +0.0000. That splits what two elements cause together equally between them, and would add up to the first part if second order were exact.", "Orbital moments are means over a site's atoms, projected on orthogonalised (Löwdin) atomic orbitals, in second variation, and positive where parallel to the atom's spin.", "The dipolar part is summed over the spin density of the run without spin–orbit coupling. It leaves out each atom's field on itself, taking an atom to be all the points that lie nearest to it. With touching spheres as the atoms, it would be −0.0068 meV per magnetic atom, in place of −0.0076.", "In its projected form, r²SCAN sees the spin density only along the direction that is being tested, so a tilt of the spins away from that direction has no exchange field.", "The finest k-mesh has 9,000 points. The directions' energies are summed on it by tetrahedra, which have no smearing but converge more slowly with the k-mesh. The density, the spin and orbital moments and the elements' shares have a Gaussian smearing of 0.1 eV. The PAW data and the cutoff, of 561 eV, are the defaults of the DFT code.", "The remaining notes are on the crystal's structure and ground state.", "The magnetic order is undecided, since the lowest states are too close to rank with confidence.", "The energy above the hull isn't given."]}, "run_times": {"this_property": ["r²SCAN single point (3 atoms, 1,125 k-points, spin-polarised): 7 s on 4 vCPUs (Intel Xeon).", "NumPy and SciPy, dipolar sum over the spin density: 1 s on 4 vCPUs (Intel Xeon).", "r²SCAN single point with force-theorem magnetic anisotropy, continued from the converged state (3 atoms, 1,125 k-points, 9,000-point k-mesh for the non-self-consistent bands, spin-polarised): 57 s on 4 vCPUs (Intel Xeon).", "Together these used 4.3 vCPU-minutes."]}}